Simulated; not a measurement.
{"formula": "Sr2TiSi2O8", "space_group": "P4bm", "property": "Bader charges", "method": {"name": "r²SCAN, with Bader's analysis of the density", "program": "our DFT code", "known_error": "In our tests on over 100 crystals, our DFT code's and VASP's mean charges of an element differed by 0.01 e in the median, and by about 0.3 e at most, in perchlorates, where our DFT code's match a calculation with all the electrons."}, "notes": ["Sites are numbered by element in the order of the structure's list, and are given only where an element's atoms differ by 0.05 e or more.", "A Bader charge is not an oxidation state: in a salt it's usually smaller, and in an alloy it also counts how the atoms share the space.", "Our own script averages the atoms' charges, and gives any maximum of the density on a bond between two like atoms of a non-metal or metalloid to those atoms.", "The remaining notes are on the crystal's structure and ground state.", "In a wide-gap oxide of Ti, V, Nb, Ta, Mo or W, the gap in r²SCAN is typically 0 to 15% below the measured edge of absorption, by our tests."], "structure": {"cell": {"a": 8.422, "c": 5.007}, "sites": [["Sr", "4c", 0.1728, 0.6728, 0], ["Ti", "2a", 0, 0, 0.4409], ["Si", "4c", 0.3706, 0.8706, 0.4674], ["O", "2a", 0, 0, 0.778], ["O", "2b", 0.5, 0, 0.3442], ["O", "4c", 0.3717, 0.8717, 0.7848], ["O", "8d", 0.0795, 0.2061, 0.3232]], "relaxed_in": "r²SCAN", "starting_structure": "a calculated one from the Materials Project"}, "values": {"mean_charges_e": {"Sr": 1.7, "Ti": 2.29, "Si": 3.31, "O": -1.54}, "charges_of_unlike_sites_e": {"O1": -1.11, "O2": -1.71, "O3": -1.64, "O4": -1.55}, "mean_basin_volumes_Å3": {"Sr": 18.1, "Ti": 7.6, "Si": 2.8, "O": 16.0}}, "ground_state": {"method": "r²SCAN", "program": "our DFT code", "energy_above_hull_meV_per_atom": 36, "magnetic_order": "none"}, "run_times": {"this_property": ["Our DFT code, r²SCAN single point with Bader charges (26 atoms, 128 k-points): 63 s on 4 vCPUs (Intel Xeon)."]}}